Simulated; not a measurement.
{"series": "recombinative desorption, as the crystal changes (reaction: Cl* + H* → HCl(g); face: (110); cover of the other sites: none; site: two top atoms that face each other across a trough)", "what_changes": "the crystal", "about": "These values are gathered from the members' own records, and the series may have further members that aren't given here. A pair of members is compared in the methods that have both. The methods disagree on it if two put it in opposite orders, each by more than any stated margin, and it's otherwise too close to tell if one is within that margin. Signs are counted likewise. A percentage is null where the mean size is within the margin. Agreement between methods doesn't show that they're right.", "quantities": [{"quantity": "the largest rise on the whole way from the reactants to the products, any desorption included, in eV", "methods_and_checks": ["Plane-wave PAW DFT on slabs in VASP 6.6.1, with no zero-point terms. A learned potential proposed the structures, r²SCAN+rVV10 converged them, and any other method is a single point on those. This sort of step missed our check against measurements. Against 6 measured barriers to the desorption of H₂ from Si, Ge and diamond, and of HCl and HBr from Ge, with zero-point terms added and the lowest of our mechanisms for each, r²SCAN+rVV10 was off by 0.33 eV on average (15% of their mean size), and too high in 4. On the same structures the error was 0.34 eV (15%) in HSE06-D3(BJ), 0.43 eV (19%) in rev-vdW-DF2, 0.49 eV (21%) in RPBE. Of 8 differences over 0.3 eV between those cases, r²SCAN+rVV10 had the right sign in 8, and was off by 0.63 eV (39%) on average. Most of the references rest on desorption peaks with an assumed prefactor, and are uncertain by about 15%. The largest misses, on diamond, are each for one mechanism. These checks, and any counts of repeated searches, are from calculations in our DFT code, another code. On our DFT code's structures for 81 cases, VASP's barriers and energies differed from that code's by a mean 0.016 eV in r²SCAN+rVV10 (1.4% of their mean size), by 0.009 eV or less in HSE06-D3(BJ) and RPBE (under 1%), and by 0.031 eV in rev-vdW-DF2 (3%). In the 38 quickest of 64 cases that were repeated whole, r²SCAN+rVV10's values differed by a median 0.013 eV (1%). But three of those searches ended with another path or site, and had values up to fourfold, or 1.5 eV, apart. RPBE has no dispersion term, so can put a state that dispersion binds, as it does a large adsorbed molecule, far too high. The methods' agreement is therefore also counted without it."], "members": [{"member": "AlAs, at two top atoms that face each other across a trough (Al–Cl and As–H)", "note": "No saddle was found.", "r²SCAN+rVV10": 1.53, "HSE06-D3(BJ)": 1.53, "rev-vdW-DF2": 1.41, "RPBE": 0.96}, {"member": "GaP, at two top atoms that face each other across a trough (Ga–Cl and P–H)", "note": "Its own record lists a doubt.", "r²SCAN+rVV10": 1.39, "HSE06-D3(BJ)": 1.41, "rev-vdW-DF2": 1.27, "RPBE": 0.87}], "agreement": {"margin": 0.03, "all methods but RPBE": {"on_each_member's_sign": {"agree": 2, "disagree": 0}, "on_each_pair's_order": {"agree": 1, "disagree": 0}}, "all methods": {"on_each_member's_sign": {"agree": 2, "disagree": 0}, "on_each_pair's_order": {"agree": 1, "disagree": 0}}, "HSE06-D3(BJ) against r²SCAN+rVV10": {"on_each_member's_sign": {"agree": 2, "disagree": 0}, "on_each_pair's_order": {"agree": 1, "disagree": 0}, "mean_difference": 0.01, "mean_absolute_difference_as_percent_of_the_mean_size": 0.7, "mean_absolute_difference_in_changes_between_members_as_percent_of_their_mean_size": 14.3}, "rev-vdW-DF2 against r²SCAN+rVV10": {"on_each_member's_sign": {"agree": 2, "disagree": 0}, "on_each_pair's_order": {"agree": 1, "disagree": 0}, "mean_difference": -0.12, "mean_absolute_difference_as_percent_of_the_mean_size": 8.2, "mean_absolute_difference_in_changes_between_members_as_percent_of_their_mean_size": 0.0}, "RPBE against r²SCAN+rVV10": {"on_each_member's_sign": {"agree": 2, "disagree": 0}, "on_each_pair's_order": {"agree": 1, "disagree": 0}, "mean_difference": -0.545, "mean_absolute_difference_as_percent_of_the_mean_size": 37.3, "mean_absolute_difference_in_changes_between_members_as_percent_of_their_mean_size": 35.7}}}, {"quantity": "the reaction energy, in eV", "methods_and_checks": ["Plane-wave PAW DFT on slabs in VASP 6.6.1, with no zero-point terms. A learned potential proposed the structures, r²SCAN+rVV10 converged them, and any other method is a single point on those. This sort of step missed our check against measurements. Against 6 measured barriers to the desorption of H₂ from Si, Ge and diamond, and of HCl and HBr from Ge, with zero-point terms added and the lowest of our mechanisms for each, r²SCAN+rVV10 was off by 0.33 eV on average (15% of their mean size), and too high in 4. On the same structures the error was 0.34 eV (15%) in HSE06-D3(BJ), 0.43 eV (19%) in rev-vdW-DF2, 0.49 eV (21%) in RPBE. Of 8 differences over 0.3 eV between those cases, r²SCAN+rVV10 had the right sign in 8, and was off by 0.63 eV (39%) on average. Most of the references rest on desorption peaks with an assumed prefactor, and are uncertain by about 15%. The largest misses, on diamond, are each for one mechanism. These checks, and any counts of repeated searches, are from calculations in our DFT code, another code. On our DFT code's structures for 81 cases, VASP's barriers and energies differed from that code's by a mean 0.016 eV in r²SCAN+rVV10 (1.4% of their mean size), by 0.009 eV or less in HSE06-D3(BJ) and RPBE (under 1%), and by 0.031 eV in rev-vdW-DF2 (3%). In the 38 quickest of 64 cases that were repeated whole, r²SCAN+rVV10's values differed by a median 0.013 eV (1%). But three of those searches ended with another path or site, and had values up to fourfold, or 1.5 eV, apart. RPBE has no dispersion term, so can put a state that dispersion binds, as it does a large adsorbed molecule, far too high. The methods' agreement is therefore also counted without it."], "members": [{"member": "AlAs, at two top atoms that face each other across a trough (Al–Cl and As–H)", "r²SCAN+rVV10": 1.53, "HSE06-D3(BJ)": 1.53, "rev-vdW-DF2": 1.41, "RPBE": 0.96}, {"member": "GaP, at two top atoms that face each other across a trough (Ga–Cl and P–H)", "note": "Its own record lists a doubt.", "r²SCAN+rVV10": 1.39, "HSE06-D3(BJ)": 1.41, "rev-vdW-DF2": 1.27, "RPBE": 0.78}], "agreement": {"margin": 0.03, "all methods but RPBE": {"on_each_member's_sign": {"agree": 2, "disagree": 0}, "on_each_pair's_order": {"agree": 1, "disagree": 0}}, "all methods": {"on_each_member's_sign": {"agree": 2, "disagree": 0}, "on_each_pair's_order": {"agree": 1, "disagree": 0}}, "HSE06-D3(BJ) against r²SCAN+rVV10": {"on_each_member's_sign": {"agree": 2, "disagree": 0}, "on_each_pair's_order": {"agree": 1, "disagree": 0}, "mean_difference": 0.01, "mean_absolute_difference_as_percent_of_the_mean_size": 0.7, "mean_absolute_difference_in_changes_between_members_as_percent_of_their_mean_size": 14.3}, "rev-vdW-DF2 against r²SCAN+rVV10": {"on_each_member's_sign": {"agree": 2, "disagree": 0}, "on_each_pair's_order": {"agree": 1, "disagree": 0}, "mean_difference": -0.12, "mean_absolute_difference_as_percent_of_the_mean_size": 8.2, "mean_absolute_difference_in_changes_between_members_as_percent_of_their_mean_size": 0.0}, "RPBE against r²SCAN+rVV10": {"on_each_member's_sign": {"agree": 2, "disagree": 0}, "on_each_pair's_order": {"agree": 1, "disagree": 0}, "mean_difference": -0.59, "mean_absolute_difference_as_percent_of_the_mean_size": 40.4, "mean_absolute_difference_in_changes_between_members_as_percent_of_their_mean_size": 28.6}}}]}